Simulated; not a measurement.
{"formula": "Sr2IrGe2", "space_group": "C2/m", "property": "Mössbauer parameters", "of": {"nucleus": "193Ir"}, "method": {"name": "r²SCAN", "program": "dft", "known_error": "These runs use's own PAW data, which differ from the ground state's."}, "notes": ["Spin–orbit coupling is left out, which can move the gradients at and beside Ir. In our tests it moved some heavy elements' by next to nothing, and Bi's in Bi₂Se₃ by over half."], "values": {"sites": {"Ir": {"isomer_shift_mm_per_s": 0.49, "quadrupole_splitting_mm_per_s": 2.56, "Vzz_1e21_V_per_m2": 16.6, "asymmetry": 0.07, "Vzz_axis": "at 86° to its shortest bond (to Ge)"}}}, "structure": {"cell": {"a": 11.689, "b": 4.448, "c": 10.921, "beta": 118.63}, "sites": [["Sr", "4i", 0.0034, 0, 0.1658], ["Sr", "4i", 0.1857, 0, 0.6059], ["Ir", "4i", 0.2843, 0, 0.1581], ["Ge", "4i", 0.3091, 0, 0.9341], ["Ge", "4i", 0.4973, 0, 0.6234]], "relaxed_in": "r²SCAN", "starting_structure": "a calculated one from the Alexandria database"}, "ground_state": {"method": "r²SCAN", "program": "dft", "energy_above_hull_meV_per_atom": 49, "magnetic_order": "none"}, "notes_on_the_results": {"notes": ["The parameters are for atoms at rest. Velocities are for the γ ray of 73 keV. The splitting has the sign of eQVzz, for the ground level's tabulated quadrupole moment Q of +751 mb (Stone, IAEA, INDC(NDS)-0833, 2021).", "By Löwdin's projections in the DFT code, Ir's d orbitals hold 8.11 electrons, and dxy + dx²−y² − (dxz + dyz)/2 − dz² is −0.12, with z along the axis of Vzz. These counts move charge from anions to cations, so they compare only between sites with like neighbours, and to about 0.03 electron. A positive imbalance makes Vzz more positive, but uneven p orbitals, which aren't counted, often outweigh it.", "The isomer shift is against Ir metal, from the density at the nucleus by a straight line that is fitted to the measured shifts of 7 sites. So few sites make the known error itself unsure, and five of them are complex ions, which we calculated in salts of our own choice."]}, "run_times": {"this_property": ["r²SCAN single point with electric field gradients (10 atoms, 1,512 k-points): 1.9 min on 16 vCPUs (Intel Xeon).", "r²SCAN single point with electric field gradients on a coarser k-mesh as a check (10 atoms, 810 k-points): 2.7 min on 4 vCPUs (Intel Xeon).", "r²SCAN single point (10 atoms, 432 k-points): 22 s on 16 vCPUs (AMD EPYC).", "Together these used 48 vCPU-minutes."]}}